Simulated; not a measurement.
{"formula": "Rb3NaCu2F9", "space_group": "P-3m1", "property": "altermagnetism and spin splitting", "method": {"name": "r²SCAN", "program": "dft", "known_error": "Its classing of a given order agreed with a second analysis for all 137 antiferromagnets in our tests, so it is as sure as the calculated order and structure."}, "notes": ["These values belong to the calculated collinear order, which may well not be the real one, and another order would have others.", "The remaining notes are on the crystal's structure and ground state.", "r²SCAN can choose the wrong magnetic order, or give one to a crystal that really has none."], "caution": "The crystal's structure or ground state is in some doubt; see the notes after the results.", "structure": {"cell": {"a": 5.83, "c": 7.197}, "sites": [["Rb", "1a", 0, 0, 0], ["Rb", "2d", "1/3", "2/3", 0.3443], ["Na", "1b", 0, 0, 0.5], ["Cu", "2d", "1/3", "2/3", 0.843], ["F", "3e", 0.5, 0, 0], ["F", "6i", 0.1779, 0.8221, 0.6903]], "relaxed_in": "r²SCAN", "starting_structure": "a calculated one from the Alexandria database"}, "values": {"is_altermagnet": false, "largest_spin_moment_within_a_sphere_μB": 0.98}, "ground_state": {"method": "r²SCAN", "program": "dft", "energy_above_hull_meV_per_atom": 24, "magnetic_order": "antiferromagnetic"}, "notes_on_the_results": {"notes": ["In the calculated order, spins are opposed in 2/3 of the Cu–Cu pairs at 4.05 Å and in 2/3 at 5.83 Å. The real crystal's pattern can be another.", "It isn't an altermagnet, since a translation takes one spin's atoms to the other's, which makes the two spins' bands the same at every k-point. None of the orders that were searched is one.", "The remaining notes are on the crystal's structure and ground state.", "In its magnetic order, a distortion strains the crystal by up to 1.8% and shifts atoms by up to 0.05 Å, which is averaged out in the structure that is given.", "Without a U, the gap in r²SCAN of a compound with moments on an open d shell can be several times too narrow."]}}